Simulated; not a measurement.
{"material": "amorphous BaHfO₃ on monolayer WS₂", "family": "amorphous insulators on monolayer channels", "design": {"channel": "WS2", "host": "Hf", "guest": "Ba", "share": 0.5, "nitrogen": 0}, "what": "one cell of amorphous BaHfO₃", "formula": "Ba19Hf19O57", "method": "Quenched from the melt with the learned potential PET-MAD, which also gave the vibrations, and relaxed with its cell in r²SCAN (our DFT code). The gap with vibrations is from one snapshot, so its difference from the gap at rest is noisy. A gap is at Γ. It passes over one filled level for every 20 anions, and up to as many empty ones that are spread over fewer than ten atoms. The optical permittivity is from r²SCAN in VASP.", "check_against_measurements": {"summary": "This method failed its check, against 20 barriers for holes by photoemission on MoS₂ and WS₂ of one or more layers. A change of insulator was 1.31 eV off (root mean square), where 0.5 was allowed and predicting no change gives 1.28. The values were 1.0 eV off, and the worst, one each of TiO₂ and ZnO, 2.5 eV. Three changes of channel on silica were 0.95 eV off, against 0.57. Six conduction edges by internal photoemission were from 0.4 eV too low to 1.4 eV too high. These figures are from before hydrogen was tethered to the anions in the melt. The channel's gap, which the barrier for electrons subtracts, is unchecked, as are the density, the permittivity and the bonds.", "properties": {}}, "caveats": ["By our own rule, a cell is partly crystallised if its cations' strongest Bragg peak is over half a perfect crystal's. Glassy ones have 0.15 to 0.4 of it, and some lie between.", "The hybrid's gaps of these glasses can miss those of real films by about 2 eV either way. Silica's is 9.9 eV against a measured 8.9 (Afanas'ev and Stesmans, 2000)."], "quench_ps": 13.8, "partly_crystallised": false, "density_g_cm3": 7.017, "optical_permittivity_zz": 3.683, "gap_ev": {"r2scan": 3.675, "hse06": 4.603, "dielectric_dependent_pbe0": 5.538, "dielectric_dependent_pbe0_with_vibrations": 5.336}, "cations": {"Ba": {"anions_around": 6.158, "median_bond_angstrom": 2.712}, "Hf": {"anions_around": 5.842, "median_bond_angstrom": 2.075}}, "largest_force_left_ev_angstrom": 0.051, "structure_from_learned_potential": {"lattice_angstrom": [[11.887, 0.0, 0.0], [0.0, 11.887, 0.0], [0.0, 0.0, 11.887]], "sites_fractional": [["Hf", 0.5727, 0.3871, 0.1562], ["Ba", 0.8738, 0.0028, 0.915], ["O", 0.307, 0.0307, 0.3447], ["Ba", 0.8451, 0.7059, 0.8459], ["O", 0.4453, 0.068, 0.1475], ["O", 0.7198, 0.9682, 0.5178], ["O", 0.7822, 0.7871, 0.0429], ["Ba", 0.3507, 0.0134, 0.5687], ["O", 0.2597, 0.6556, 0.385], ["Hf", 0.8382, 0.6835, 0.4409], ["O", 0.8381, 0.3076, 0.1582], ["O", 0.8515, 0.1071, 0.6641], ["Ba", 0.6326, 0.4417, 0.4614], ["O", 0.0406, 0.1014, 0.8434], ["O", 0.0287, 0.2718, 0.2916], ["O", 0.2376, 0.3586, 0.92], ["O", 0.6537, 0.0424, 0.2881], ["O", 0.4066, 0.3843, 0.1285], ["O", 0.807, 0.8879, 0.7444], ["Hf", 0.8834, 0.9375, 0.6038], ["Ba", 0.511, 0.6765, 0.6593], ["O", 0.8484, 0.0926, 0.1163], ["Hf", 0.2773, 0.5289, 0.4867], ["O", 0.9121, 0.769, 0.5644], ["Hf", 0.9876, 0.2047, 0.1433], ["O", 0.4892, 0.5818, 0.0036], ["Hf", 0.7653, 0.272, 0.7146], ["O", 0.1467, 0.2014, 0.0877], ["O", 0.1364, 0.7703, 0.154], ["Hf", 0.1589, 0.2043, 0.9148], ["Ba", 0.2389, 0.9641, 0.1219], ["Hf", 0.4666, 0.0234, 0.3022], ["Hf", 0.2183, 0.6479, 0.7458], ["Hf", 0.022, 0.1603, 0.6782], ["O", 0.5093, 0.8581, 0.3119], ["O", 0.0723, 0.6434, 0.8228], ["O", 0.5956, 0.521, 0.2452], ["Ba", 0.9322, 0.8655, 0.1999], ["O", 0.2525, 0.5845, 0.0485], ["O", 0.0419, 0.0585, 0.2351], ["O", 0.7529, 0.783, 0.3233], ["Ba", 0.6158, 0.883, 0.1074], ["Ba", 0.0014, 0.3961, 0.483], ["Hf", 0.7302, 0.1782, 0.2108], ["O", 0.6953, 0.2442, 0.5596], ["O", 0.2125, 0.4142, 0.3919], ["O", 0.6524, 0.6147, 0.8082], ["Ba", 0.1758, 0.9318, 0.8043], ["O", 0.6638, 0.6948, 0.5028], ["O", 0.445, 0.1207, 0.7214], ["O", 0.9275, 0.3128, 0.6792], ["O", 0.7968, 0.4022, 0.853], ["O", 0.1583, 0.2471, 0.7381], ["Hf", 0.6264, 0.4667, 0.8632], ["Hf", 0.4109, 0.7217, 0.9397], ["Hf", 0.3545, 0.4668, 0.9801], ["O", 0.0414, 0.9841, 0.643], ["O", 0.4992, 0.8192, 0.8437], ["O", 0.4808, 0.3764, 0.8947], ["O", 0.5124, 0.8704, 0.5576], ["O", 0.6173, 0.2868, 0.289], ["Ba", 0.0239, 0.4367, 0.8426], ["Hf", 0.7888, 0.2956, 0.9873], ["Ba", 0.3828, 0.3273, 0.7018], ["Ba", 0.1174, 0.8081, 0.4639], ["Hf", 0.6788, 0.1196, 0.4552], ["O", 0.179, 0.531, 0.6235], ["O", 0.5116, 0.1097, 0.4457], ["O", 0.8222, 0.1698, 0.3663], ["O", 0.9604, 0.2701, 0.9789], ["O", 0.6301, 0.3826, 0.7155], ["O", 0.0339, 0.8522, 0.9557], ["O", 0.4145, 0.8077, 0.0795], ["O", 0.25, 0.7571, 0.894], ["Ba", 0.4163, 0.6563, 0.2285], ["Ba", 0.6022, 0.9706, 0.7291], ["Ba", 0.7935, 0.599, 0.1488], ["Hf", 0.1107, 0.709, 0.999], ["O", 0.2691, 0.0868, 0.9271], ["O", 0.8318, 0.5199, 0.4504], ["O", 0.3533, 0.5732, 0.8188], ["O", 0.9459, 0.9616, 0.4327], ["O", 0.2469, 0.7748, 0.6462], ["O", 0.4293, 0.4956, 0.5354], ["Ba", 0.1113, 0.561, 0.2296], ["Ba", 0.4732, 0.1594, 0.9431], ["O", 0.9714, 0.6848, 0.3377], ["Ba", 0.2624, 0.2477, 0.2672], ["O", 0.9905, 0.5973, 0.0416], ["Hf", 0.6268, 0.8415, 0.4357], ["Hf", 0.9829, 0.1143, 0.383], ["O", 0.644, 0.2277, 0.0727], ["O", 0.6855, 0.4371, 0.0305], ["O", 0.0651, 0.1798, 0.5122], ["O", 0.7349, 0.1869, 0.8609]]}, "structure_after_r2scan": {"lattice_angstrom": [[10.747, 0.192, -0.065], [0.192, 12.628, -0.256], [-0.065, -0.256, 12.063]], "sites_fractional": [["Hf", 0.5708, 0.4103, 0.1564], ["Ba", 0.8631, 0.0041, 0.9244], ["O", 0.2595, 0.0307, 0.3967], ["Ba", 0.8408, 0.7347, 0.8438], ["O", 0.408, 0.0855, 0.2031], ["O", 0.7148, 0.9446, 0.4993], ["O", 0.7665, 0.8384, 0.0214], ["Ba", 0.3063, 0.0954, 0.6095], ["O", 0.253, 0.6312, 0.3786], ["Hf", 0.8524, 0.6852, 0.4234], ["O", 0.8652, 0.2982, 0.1737], ["O", 0.8329, 0.0881, 0.6054], ["Ba", 0.6363, 0.4578, 0.4503], ["O", 0.0343, 0.089, 0.829], ["O", 0.0747, 0.2232, 0.2955], ["O", 0.2366, 0.3385, 0.9171], ["O", 0.635, 0.0796, 0.3112], ["O", 0.3863, 0.403, 0.1336], ["O", 0.8139, 0.9009, 0.7279], ["Hf", 0.8959, 0.9244, 0.5811], ["Ba", 0.5048, 0.6731, 0.6468], ["O", 0.8332, 0.0979, 0.1258], ["Hf", 0.2489, 0.5318, 0.5003], ["O", 0.9315, 0.7678, 0.5502], ["Hf", 0.0058, 0.1785, 0.1458], ["O", 0.4855, 0.5695, 0.0106], ["Hf", 0.7033, 0.2784, 0.7252], ["O", 0.1746, 0.1661, 0.0716], ["O", 0.1811, 0.7769, 0.1427], ["Hf", 0.16, 0.1878, 0.9029], ["Ba", 0.2541, 0.963, 0.0916], ["Hf", 0.4468, 0.0309, 0.3471], ["Hf", 0.2099, 0.6125, 0.7557], ["Hf", 0.0043, 0.1461, 0.673], ["O", 0.4895, 0.8788, 0.3124], ["O", 0.0535, 0.6251, 0.8383], ["O", 0.5853, 0.5378, 0.2499], ["Ba", 0.9424, 0.8578, 0.1971], ["O", 0.2113, 0.5629, 0.0495], ["O", 0.0617, 0.0325, 0.2097], ["O", 0.7419, 0.7743, 0.3119], ["Ba", 0.6196, 0.9379, 0.1327], ["Ba", 0.9701, 0.3436, 0.4617], ["Hf", 0.7287, 0.1997, 0.2346], ["O", 0.6847, 0.2661, 0.5542], ["O", 0.1832, 0.4176, 0.4045], ["O", 0.6241, 0.6373, 0.8533], ["Ba", 0.1924, 0.9017, 0.7971], ["O", 0.6677, 0.6912, 0.4981], ["O", 0.5439, 0.1915, 0.7307], ["O", 0.8978, 0.2798, 0.687], ["O", 0.7842, 0.3928, 0.8619], ["O", 0.1592, 0.2293, 0.7319], ["Hf", 0.6178, 0.4814, 0.887], ["Hf", 0.46, 0.7205, 0.9216], ["Hf", 0.3361, 0.4614, 0.9812], ["O", 0.0637, 0.9771, 0.6342], ["O", 0.4818, 0.8275, 0.8099], ["O", 0.4958, 0.3724, 0.9217], ["O", 0.4788, 0.8556, 0.5478], ["O", 0.602, 0.3191, 0.2889], ["Ba", 0.017, 0.4126, 0.8132], ["Hf", 0.7949, 0.2972, 0.998], ["Ba", 0.3789, 0.3566, 0.701], ["Ba", 0.1674, 0.807, 0.4543], ["Hf", 0.7043, 0.1234, 0.4797], ["O", 0.1641, 0.4892, 0.6504], ["O", 0.5044, 0.1036, 0.4908], ["O", 0.8321, 0.1816, 0.3774], ["O", 0.9783, 0.2545, 0.9821], ["O", 0.6092, 0.4218, 0.7243], ["O", 0.0521, 0.8501, 0.9483], ["O", 0.4686, 0.8012, 0.06], ["O", 0.2726, 0.7228, 0.8885], ["Ba", 0.3854, 0.6685, 0.2083], ["Ba", 0.5911, 0.9702, 0.7017], ["Ba", 0.7282, 0.653, 0.1215], ["Hf", 0.1135, 0.7053, 0.0057], ["O", 0.2938, 0.0761, 0.877], ["O", 0.868, 0.5309, 0.4111], ["O", 0.3539, 0.5301, 0.8196], ["O", 0.9774, 0.9575, 0.4183], ["O", 0.2493, 0.6882, 0.6219], ["O", 0.4176, 0.4918, 0.5372], ["Ba", 0.0709, 0.5443, 0.2379], ["Ba", 0.4936, 0.1775, 0.9399], ["O", 0.9955, 0.7102, 0.3297], ["Ba", 0.302, 0.2745, 0.2664], ["O", 0.9582, 0.6562, 0.0691], ["Hf", 0.6109, 0.8295, 0.4351], ["Hf", 0.0767, 0.0771, 0.3762], ["O", 0.6409, 0.2524, 0.0883], ["O", 0.7055, 0.4507, 0.0457], ["O", 0.0874, 0.1643, 0.5228], ["O", 0.7368, 0.1916, 0.8781]]}, "run_times": ["r²SCAN and HSE06 on the channel in our DFT code, 2 runs (3 to 12 atoms): 22 to 28 s each on 16 vCPUs (AMD EPYC, Intel Xeon).", "melt, quench and vibrations of the glass with PET-MAD, 6 runs (95 atoms): 847 to 1,868 s each on 4 vCPUs (AMD EPYC, Intel Xeon).", "r²SCAN relaxation of the glass in our DFT code, 6 runs (95 atoms): 130 to 1,600 s each on 16 vCPUs (AMD EPYC, Intel Xeon).", "levels of the glass in our DFT code, once with HSE06 and twice with dielectric-dependent PBE0, 6 runs (95 atoms): 449 to 1,434 s each on 16 vCPUs (AMD EPYC, Intel Xeon).", "melt and quench of the film with PET-MAD, 16 runs (117 atoms): 1,477 to 2,010 s each on 4 vCPUs (AMD EPYC).", "relaxation of the sheet on the film with PET-MAD and D3, 16 runs (153 atoms): 359 to 568 s each on 4 vCPUs (AMD EPYC).", "r²SCAN+rVV10 relaxation of the stack in our DFT code, 16 runs (153 atoms): 69 to 397 s each on 16 vCPUs (AMD EPYC, Intel Xeon)."]}